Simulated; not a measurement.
{"formula": "Y2Ti2O7", "space_group": "Cmc2_1", "property": "Seebeck coefficient against doping and temperature", "of": {"carriers": "electrons"}, "method": {"name": "Boltzmann equation at a constant relaxation time, on HSE06's bands with spin–orbit coupling, as our own script fitted them to its levels and r²SCAN's", "program": "The DFT code and BoltzTraP2 26.3.1", "known_error": "In our only tests with gaps over 1 eV in r²SCAN, on three oxides and TiCoSb, whose gaps reach 2.2 eV, it fell short of all 14 measured coefficients, typically by a third. Our checks add no k-points between the lines that a note describes, so a value can occasionally be off by several times what they show, above all where many bands cross near an edge, as in a supercell."}, "notes": ["Each mass is that of one parabolic band with as many electrons and the same conductivity or Seebeck coefficient.", "While one sign of carrier conducts, the coefficient depends on how the relaxation time changes with energy, and not on its length. The second set of values has scattering in proportion to the density of states, which in doped crystals missed measurements by more, nearly always falling short, and sometimes had the wrong sign.", "The highest power factor is sought among the dopings of 10¹⁷ to 10²¹ per cm³ that give the coefficient the carriers' own sign, and leave the Fermi level within 0.5 eV of the gap.", "Doping only moves the Fermi level in the static crystal's bands, which is crude at 10²¹ per cm³. Phonon drag and polarons are left out, and whether the crystal can be so doped or so heated isn't calculated.", "The remaining notes are on the crystal's structure and ground state.", "In a wide-gap oxide of Ti, V, Nb, Ta, Mo or W, the gap in r²SCAN is typically 0 to 15% below the measured edge of absorption, by our tests."], "caution": "Some of these results are doubtful; see the notes after them.", "structure": {"cell": {"a": 3.704, "b": 25.003, "c": 5.611}, "sites": [["Y", "4a", 0, 0.0472, 0], ["Y", "4a", 0, 0.206, 0.4433], ["Ti", "4a", 0, 0.3377, 0.5011], ["Ti", "4a", 0, 0.4338, 0.0271], ["O", "4a", 0, 0.046, 0.5845], ["O", "4a", 0, 0.1476, 0.0683], ["O", "4a", 0, 0.2771, 0.707], ["O", "4a", 0, 0.2982, 0.235], ["O", "4a", 0, 0.3711, 0.8945], ["O", "4a", 0, 0.4113, 0.3652], ["O", "4a", 0, 0.4789, 0.7551]], "relaxed_in": "r²SCAN", "starting_structure": "a guess, made by putting other elements into another crystal's structure, and relaxing or resizing it with learned potentials"}, "values": {"net_doping_per_cm3": [1e+18, 1e+19, 1e+20, 1e+21], "seebeck_coefficient_microvolt_per_K": {"300 K": [-720, -522, -324, -126], "600 K": [-764, -566, -367, -164], "900 K": [-785, -586, -387, -184]}, "seebeck_coefficient_with_scattering_by_density_of_states_microvolt_per_K": {"300 K": [-724, -526, -331, -149], "600 K": [-788, -590, -391, -190], "900 K": [-801, -603, -404, -198]}, "seebeck_coefficient_by_axis_microvolt_per_K": {"a": {"300 K": [-725, -527, -328, -130], "600 K": [-768, -569, -370, -166], "900 K": [-786, -587, -388, -184]}, "b": {"300 K": [null, null, null, null], "600 K": [null, null, null, -97], "900 K": [-729, -530, -331, -126]}, "c": {"300 K": [-656, -457, -258, null], "600 K": [null, null, null, null], "900 K": [null, null, null, null]}}, "conductivity_over_relaxation_time_1e18_per_ohm_m_s": {"300 K": [0.01, 0.1, 1.0, 9.6], "600 K": [0.0094, 0.094, 0.94, 9.1], "900 K": [0.0088, 0.088, 0.87, 8.5]}, "conductivity_over_relaxation_time_by_axis_1e18_per_ohm_m_s": {"a": {"300 K": [0.028, 0.28, 2.8, 27], "600 K": [0.027, 0.27, 2.7, 26], "900 K": [0.025, 0.25, 2.5, 24]}, "b": {"300 K": [null, null, null, null], "600 K": [null, null, null, 0.77], "900 K": [0.00073, 0.0072, 0.071, 0.57]}, "c": {"300 K": [0.00087, 0.0087, 0.083, null], "600 K": [null, null, null, null], "900 K": [null, null, null, null]}}, "fermi_level_above_the_conduction_band_bottom_eV": {"300 K": [-0.16, -0.1, -0.04, 0.04], "600 K": [-0.36, -0.24, -0.12, 0.02], "900 K": [-0.57, -0.39, -0.21, -0.01]}, "conductivity_mass_in_electron_masses": {"300 K": [2.8, 2.8, 2.8, 2.9], "600 K": [3.0, 3.0, 3.0, 3.1], "900 K": [3.2, 3.2, 3.2, 3.3]}, "seebeck_mass_in_electron_masses": {"300 K": [5.8, 5.8, 5.7, 4.8], "600 K": [4.1, 4.1, 4.0, 3.5], "900 K": [3.2, 3.2, 3.1, 2.8]}, "highest_power_factor_over_relaxation_time_1e10_W_per_m_K2_s": {"300 K": 17, "600 K": 25, "900 K": 29}, "doping_at_that_power_factor_per_cm3": {"300 K": 6e+20, "600 K": 8e+20, "900 K": 1e+21}, "seebeck_coefficient_at_that_power_factor_microvolt_per_K": {"300 K": -176, "600 K": -185, "900 K": -188}, "gap_of_these_bands_eV": 4.97}, "ground_state": {"method": "r²SCAN", "program": "dft", "energy_above_hull_meV_per_atom": 61, "magnetic_order": "none"}, "notes_on_the_results": {"notes": ["The bands are r²SCAN's, corrected by a fit to HSE06's own levels at 42 k-points. Near the edges the fit misses a point that is left out of it by about 5 meV, on average.", "The bands have a gap of 4.97 eV, against a gap of 3.74 eV in r²SCAN with spin–orbit coupling.", "The sums count the calculated bands' states within 1.2 eV of the band edges, with BoltzTraP2's limit on the Fermi function's argument (fd._FD_XMAX) set to 60. For the second set, our script finds the mean squared velocity at each energy in bins of 0.005 meV, on up to eight randomly shifted k-meshes.", "BoltzTraP2 interpolated the bands from 413 k-points that symmetry leaves distinct, and misses further points near the edges by about 1 meV. The crystal's lattice planes lie up to 12.5 Å apart, so each k-point near a band edge was put on a line of 16 across the zone, at right angles to those planes. As a check, the sums were repeated with lines of half as many, and with a Fourier series that is smoother from one line to the next, each time with other random shifts. That changes the given tables of Seebeck coefficients and conductivities by 5% or less, with a coefficient's size taken as at least 86 μV/K and at most 500. Any that it changes by over 5%, or doesn't give, is null, as is an axis's coefficient wherever its conductivity is. So is any mass or power factor that rests on one, or itself changes by over 10%, or whose best doping isn't settled. The values along an axis are null wherever it conducts under 2% as well as the best, since the fit's errors of a few meV can exceed the bands' own dispersion along it.", "The values without an axis are for grains of all orientations side by side. It can conduct under 5% as well along b and along c as it does at best, so the coefficient there is of little use.", "The remaining notes are on the crystal's structure and ground state.", "The crystal lies 61 meV per atom above another structure of this formula, one built by analogy with a form of Nd₂Ti₂O₇, in space group P2_1.", "Another structure of this formula, a measured one (COD 4030878) in space group Fd-3m, lies 52 meV per atom below the crystal."]}, "run_times": {"this_property": ["r²SCAN+SOC single point with band energies, 5 runs (22 atoms, 48 k-points): from 32 s (bands at 12 k-points) to 81 s (bands at 43 k-points) on 16 vCPUs (Intel Xeon), summing to 4.9 min.", "Gaussian-process model of a hybrid's correction to the bands, 3 runs: 1 to 2 s each on 4 vCPUs (AMD EPYC), summing to 5 s.", "HSE06+SOC single point with band energies, 5 runs (22 atoms, 36 k-points, bands at 6 k-points, light settings): 3.0 to 5.3 min each on 32 vCPUs (Intel Xeon), summing to 21 min.", "r²SCAN+SOC single point with band energies, 5 runs (22 atoms, 48 k-points): from 2.1 min to 2.6 min (both of those: bands at 65 k-points) on 16 vCPUs (Intel Xeon), summing to 12 min.", "BoltzTraP2, band interpolation and Boltzmann transport, 3 runs (22 atoms, 50 bands): from 1.7 min (231 irreducible k-points) to 2.2 min (413 irreducible k-points) on 4 vCPUs (AMD EPYC), summing to 5.9 min.", "Together these used 16 vCPU-hours."]}}